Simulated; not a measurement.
{"formula": "Pr2NpO6", "space_group": "Pnnm", "property": "magnetic ground state among collinear orders", "method": {"name": "r²SCAN", "program": "our DFT code", "known_error": "On compounds of Ce, Yb and the actinides in our tests, it told rightly whether a magnet has a net moment or is an antiferromagnet in 29 of 41, and gave moments to 30 of 43 that have no magnetic order."}, "notes": ["The moments are spins alone, and a site's is that within a sphere whose radius is about 0.4 of its atom's shortest bond.", "A label such as O1 counts that element's sites, in the structure's order.", "The values with spin–orbit coupling rest on a further run, with no atom moved and the spins started along c. All the others leave it out. That run, and the one without it on the same k-points, are VASP's in r²SCAN, since our DFT code can't add it with our PAW files that hold 4f electrons in the core. VASP's hold them there too. A small change in an actinide's spin doesn't show that the coupling matters little.", "Pr is calculated as trivalent, with its 4f electrons held in the core, so their moment and levels are left out. Its PAW file is pslibrary's, regenerated with an added f projector that was set by agreement with VASP.", "Pr's filled 4f level can really lie above the anions' bands, and narrow the gap greatly.", "A partly filled 5f shell has several states in r²SCAN, and a calculation can end in one that is up to 0.1 eV per atom above the lowest, with another gap and another ranking of the magnetic orders.", "The moments on neptunium are the spins alone, without the orbital moment, which opposes the spin and is usually as large or larger. The real moments on neptunium, and their order, may be quite different, or they may vanish.", "r²SCAN puts the filled 5f levels of neptunium too high and the empty ones too low, so the real gap may be much wider than r²SCAN's, as it was by 1.5 to 2 eV in our tests of three dioxides.", "With spin–orbit coupling a gap in r²SCAN is usually too narrow, so it needn't be nearer the real one than the gap without.", "The ground state's values with spin–orbit coupling are our DFT code's without it, plus the changes that VASP finds in r²SCAN, since our DFT code can't add it with our PAW files that hold 4f electrons in the core."], "caution": "Some of these results are doubtful; see the notes after them.", "structure": {"cell": {"a": 5.859, "b": 5.909, "c": 9.484}, "sites": [["Pr", "4e", 0, 0, 0.2099], ["Np", "2c", 0, 0.5, 0], ["O", "4g", 0.1642, 0.2044, 0], ["O", "8h", 0.1984, 0.6505, 0.1589]], "relaxed_in": "r²SCAN", "starting_structure": "a calculated one from the Alexandria database"}, "values": {"magnetic_order_without_4f_moments": "ferromagnetic", "kind_of_order_is_decided_in_this_method": false, "net_moment_without_4f_moments_μB_per_formula_unit": 1.0, "magnetisation_without_4f_moments_T": 0.071, "site_moments_without_4f_moments_μB": {"Np": 0.98, "O1": -0.05, "O2": -0.04}, "with_spin_orbit": {"sizes_of_spin_moments_without_4f_moments_μB": {"Np": 0.93}, "net_spin_moment_without_4f_moments_μB_per_formula_unit": 0.94}, "without_it_on_the_same_k_points": {"sizes_of_spin_moments_without_4f_moments_μB": {"Np": 0.99}, "net_spin_moment_without_4f_moments_μB_per_formula_unit": 1.0}, "list_of_orders": [{"order": "parallel spins", "energy_meV_per_magnetic_atom": 0}, {"order": "spins opposed in all of the Np–Np pairs at 5.86 Å, none at 5.91 Å and half at 6.31 Å", "energy_meV_per_magnetic_atom": 0.1}, {"order": "spins opposed in none of the Np–Np pairs at 5.86 Å, none at 5.91 Å and half at 6.31 Å", "energy_meV_per_magnetic_atom": 0.2}, {"order": "spins opposed in all of the Np–Np pairs at 5.86 Å, all at 5.91 Å and half at 6.31 Å", "energy_meV_per_magnetic_atom": 0.2}]}, "ground_state": {"method": "r²SCAN", "program": "our DFT code", "energy_above_hull_meV_per_atom": 15}, "notes_on_the_results": {"notes": ["By their coarse meshes of k-points, the list's energies can be several meV off.", "The magnetic order is undecided, since the lowest states are too close to rank with confidence. One of them has opposed spins and no net moment, and the values are for another.", "This is the lowest state found from seven collinear starts. The list's distances and energies, per Np, are from rougher runs with fewer k-points, on the structure relaxed from parallel spins. With the full k-points, and relaxed only where that promised a gain, the best other state of short period (spins opposed in all of the pairs at 5.86 Å, all at 5.91 Å and half at 6.31 Å) lies 0.2 meV per Np higher. An order that turns over less often, as with two layers up and two down, or unevenly, as with one spin in four, lies closer to parallel spins, at +0.1 meV per Np with the full k-points, but isn't counted as the best other state. The list leaves out further states, from +0.3 up.", "The ground state's band edges weren't searched for again with spin–orbit coupling, so its gap with that may be too wide."]}}